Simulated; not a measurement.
{"formula": "SrCu2ZnAl", "space_group": "Imm2", "property": "plasma frequency and Fermi velocity", "method": {"name": "r²SCAN", "program": "The DFT code and BoltzTraP2 26.3.1", "known_error": "In our tests on 28 metals, its plasma frequencies missed the measured ones by 13% in the median and were mostly too high, most of all in the magnets Fe and FeSn, at 1.7 and 2.6 times the measured."}, "notes": ["BoltzTraP2 interpolated the bands from 331 irreducible k-points. The sums over the Fermi surface are at 300 K, without spin–orbit coupling. The plasma frequency is Drude's, unscreened. All electrons are taken to have one mean free path λ, which isn't calculated. Correlations that make electrons heavier are left out."], "structure": {"cell": {"a": 4.1, "b": 4.282, "c": 10.781}, "sites": [["Sr", "2a", 0, 0, 0], ["Cu", "2a", 0, 0, 0.3809], ["Cu", "2b", 0, 0.5, 0.2565], ["Zn", "2a", 0, 0, 0.6215], ["Al", "2b", 0, 0.5, 0.7556]], "relaxed_in": "r²SCAN", "starting_structure": "a calculated one from the Alexandria database"}, "values": {"plasma_frequency_eV": 5.69, "rms_fermi_velocity_1e5_m_per_s": 7.78, "resistivity_times_mean_free_path_1e-16_ohm_m2": 12.3, "lowest_plasma_frequency_eV": 4.37, "highest_plasma_frequency_eV": 6.64, "resistivity_times_mean_free_path_along_best_axis_1e-16_ohm_m2": 9.19, "resistivity_times_mean_free_path_along_worst_axis_1e-16_ohm_m2": 21.0}, "ground_state": {"method": "r²SCAN", "program": "dft", "energy_above_hull_meV_per_atom": 116, "magnetic_order": "none"}, "notes_on_the_results": {"notes": ["The plasma frequency is 6.64 eV along a, 5.83 along b and 4.37 along c, with a root mean square of 5.69. On their own k-mesh, these sums have 0.39 states per eV and atom at the Fermi level.", "The resistivity times λ is 9.19 × 10⁻¹⁶ Ω m² along a, 11.4 along b and 21.0 along c, with a harmonic mean of 12.3."]}, "run_times": {"this_property": ["r²SCAN single point with band energies, 3 runs (5 atoms, 480 k-points): from 15 s (bands at 152 k-points) to 36 s (bands at 320 k-points) on 4 vCPUs (AMD EPYC), summing to 71 s.", "BoltzTraP2, band interpolation and Boltzmann transport, 2 runs (5 atoms, 5 bands): 11 s (152 irreducible k-points) and 12 s (331 irreducible k-points) on 4 vCPUs (Intel Xeon).", "Together these used 6.3 vCPU-minutes."]}}